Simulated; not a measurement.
{"formula": "Ni3Rh2", "space_group": "I4/mmm", "property": "magnetic ground state among collinear orders", "method": {"name": "r²SCAN", "program": "dft", "known_error": "On metals of V to Ni other than oxides and halides in our tests, it told rightly whether a magnet has a net moment or is an antiferromagnet in 82 of 96, made strong magnets' net moments 14% too large on average, and gave moments to 13 of 22 that have no magnetic order. Its competing phases and elements may have used any of our builds. Put on one zero, their energies agreed within 0.13 meV per atom in nine of ten, but about one magnetic run in fifty ended in another state."}, "notes": ["The moments are spins alone, and a site's is that within a sphere whose radius is about 0.4 of its atom's shortest bond.", "A label such as Ni1 counts that element's sites, in the structure's order.", "Moments that are too large can reverse the polarisation's sign, as they do in iron.", "In our tests r²SCAN made most magnetic metals' net moments too large, a few by over half. A weak moment can be several times too large, and even a large one may not be real."], "caution": "Some of these results are doubtful; see the notes after them.", "values": {"magnetic_order": "ferromagnetic", "kind_of_order_is_decided_in_this_method": true, "net_moment_μB_per_formula_unit": 4.48, "magnetisation_T": 0.86, "site_moments_μB": {"Ni1": 0.99, "Ni2": 0.95, "Rh": 0.93}, "spin_polarisation_at_fermi_level_percent": -58, "list_of_orders": [{"order": "parallel spins", "energy_meV_per_magnetic_atom": 0}, {"order": "spins opposed in all of the Ni2–Ni2 pairs at 2.49 Å and none of the Ni1–Ni1 pairs at 2.60 Å", "energy_meV_per_magnetic_atom": 38}, {"order": "spins opposed in half of the Ni2–Ni2 pairs at 2.49 Å and half of the Ni1–Ni1 pairs at 2.60 Å (0.6 μB on Ni and no moment on Rh)", "energy_meV_per_magnetic_atom": 70}]}, "structure": {"cell": {"a": 2.598, "c": 17.93}, "sites": [["Ni", "2a", 0, 0, 0], ["Ni", "4e", 0, 0, 0.2033], ["Rh", "4e", 0, 0, 0.3972]], "relaxed_in": "r²SCAN", "starting_structure": "a calculated one from the Alexandria database"}, "ground_state": {"method": "r²SCAN", "program": "dft", "energy_above_hull_meV_per_atom": 31}, "notes_on_the_results": {"notes": ["By their coarse meshes of k-points, the list's energies can be several meV off.", "The polarisation is averaged over about 0.1 eV, and is negative since it favours the minority spin.", "Another structure of this formula, one from Alexandria in space group Immm, lies 13 meV per atom below the crystal.", "This is the lowest state found from 19 collinear starts. The list's distances and energies, per Ni or Rh atom, are from rougher runs with fewer k-points, on the structure relaxed from parallel spins. With the two compared states relaxed and with the full k-points, the best other state lies 36 meV per Ni or Rh atom higher. The list leaves out further states, from +70 up.", "The ground state leaves out spin–orbit coupling, which is strong on Rh, and can change or remove the moments, and with them the order and any gap."]}}